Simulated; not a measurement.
{"formula": "SrRhPdP2", "space_group": "I-4m2", "property": "orbital make-up of the electronic states", "method": {"name": "r²SCAN, with Löwdin's projections of the states", "program": "our DFT code", "known_error": "In our tests on 61 crystals, our DFT code and VASP agreed within 0.05 eV on a centre and 1 point on a share nine times in ten, but another choice of orbitals often changes a share by 10 to 60% of itself, and typically moves a centre by 0.1 eV, or by 0.3 for an early metal's d and 0.7 for a metal's p."}, "notes": ["Our DFT code projects the states on free atoms' orbitals, made orthogonal by Löwdin's method, and our own script averages over energy, so counts and shares are approximate.", "A shell's centre is the mean energy of the middle 80% of its filled states, over all its element's atoms, and its marks are the means around their 10% and 90% points. Its count includes its share of the bonds, so a formally empty shell has one too.", "Energies are from the Fermi level, and states are counted down to −12 eV, or −17 for P 3p. A shell may have gaps between its marks, so its centre is a mean and needn't be a level. Weight in a distant band can pull a mark far out, and the centre too.", "Densities of states are of both spins, and are converged to about 5%, except beside narrow peaks and in dips. Those at the Fermi level are averaged over about 0.1 eV, so beside a steep edge they take in its tail.", "The rest of the states lies in shells that aren't named, such as most elements' outer s, or in no orbital, as between the atoms. Most metals' empty p shells aren't projected on, so their neighbours' counts and shares take in part of that weight.", "The empty d shell of Sr is projected on for the shares, and not for the counts.", "The d shell of Sr is wide enough to take in part of the neighbours' states, so its weight at the Fermi level can be too high."], "values": {"filled_shells": {"Rh 4d": {"electrons_per_atom": 8.5, "centre_eV": -2.72, "lower_mark_eV": -5.2, "upper_mark_eV": -0.7}, "Pd 4d": {"electrons_per_atom": 9.3, "centre_eV": -3.83, "lower_mark_eV": -5.8, "upper_mark_eV": -1.7}, "P 3p": {"electrons_per_atom": 3.8, "centre_eV": -4.57, "lower_mark_eV": -7.1, "upper_mark_eV": -1.0}}, "states_at_the_fermi_level_per_eV_per_atom": 0.61, "mean_states_per_eV_per_atom_in_ranges_from_the_fermi_level": {"−1.5 to 0 eV": 0.56, "−0.3 to 0 eV": 0.58, "0 to 0.3 eV": 0.57, "0 to 1.5 eV": 0.34}, "shares_at_the_fermi_level_percent": {"Rh 4d": 41, "P 3p": 23, "Pd 4d": 17, "Sr 4d": 11, "the rest": 7}, "states_at_the_fermi_level_per_eV_per_atom_of_its_element": {"Sr 4d": 0.34, "Rh 4d": 1.25, "Pd 4d": 0.52, "P 3p": 0.36}}, "structure": {"cell": {"a": 4.168, "c": 9.801}, "sites": [["Sr", "2a", 0, 0, 0], ["Rh", "2c", 0, 0.5, 0.25], ["Pd", "2d", 0, 0.5, 0.75], ["P", "4e", 0, 0, 0.3849]], "relaxed_in": "r²SCAN", "starting_structure": "a calculated one from the Alexandria database"}, "ground_state": {"method": "r²SCAN", "program": "our DFT code", "energy_above_hull_meV_per_atom": 119, "magnetic_order": "none"}, "notes_on_the_results": {"notes": ["Within 1.5 eV of the Fermi level the density of states, per eV and atom and averaged over about 0.1 eV, is highest (0.89) at −0.60 eV. It stays above half of that from −0.83 to +0.33 eV. Within 1.5 eV of the Fermi level it is lowest (0.19) at +1.45 eV."]}, "run_times": {"this_property": ["Our DFT code, r²SCAN single point with density of states, 2 runs (5 atoms, 9×9×9 k-mesh, 17×17×17 k-mesh for the density of states): 60 to 61 s each on 4 vCPUs (Intel Xeon).", "Of these, the runs added for the analysis of the shells (methods run: r²SCAN) used 4.1 vCPU-minutes.", "Of these, the runs added for the analysis of the Fermi level (methods run: r²SCAN) used 4.0 vCPU-minutes.", "A calculation may also rest on runs that weren't added for it."]}}